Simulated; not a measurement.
{"formula": "Mg9AgIn2", "space_group": "P4/mmm", "property": "optical response and colour of a metal", "method": {"name": "r²SCAN", "program": "dft", "known_error": "In our tests on 21 metals, its reflectance near 633 nm missed the measured one by 4 percentage points in the median, but by 19 to 28 in copper, TiN and AuAl₂, and in an earlier test by 38 in VN."}, "notes": ["The spectrum is that of independent particles, without local fields or spin–orbit coupling. The free electrons' damping isn't calculated, but taken as 0.1 eV. The transitions between bands are smeared by 0.1 eV, and their lifetimes, which would smooth peaks and dips, are left out.", "A reflectance is a flat surface's at normal incidence, and the colour is that of its mirror reflection in daylight. They and ε are means over polarisations. The film is free-standing and has that mean ε, and the sunlight is AM1.5G. The sphere is far smaller than the wavelength, and a value for a range is a mean over photon energy. The dip is the lowest clear local minimum from 390 to 750 nm, and its place is only rough.", "The lowest plasmon is taken as the first energy at which ε₁ rises through zero with an ε₂ under 2, or under 5 if that zero is sharp. The strongest peak of energy loss can lie far higher. Over 8 eV ε₁ often grazes zero, so the plasmon can be many eV wide, and another zero could have counted. Its energy hasn't been tested against measurement."], "values": {"unscreened_plasma_energy_of_free_electrons_eV": 6.76, "least_unscreened_plasma_energy_over_polarisations_eV": 6.32, "polarisation_of_plasmon_and_onset": "none, as they are those of the mean ε", "lowest_plasmon_eV": 11.02, "interband_onset_eV": null, "reflectance_percent": {"450 nm": 82, "550 nm": 84, "633 nm": 87, "650 nm": 87}, "permittivity_at_633_nm": {"ε1": -30, "ε2": 13}, "dip_in_reflectance": {"wavelength_nm": 510, "reflectance_percent": 81}, "interband_ε2": {"0.5 eV": 137, "0.75 eV": 65, "1 eV": 49, "1.25 eV": 42, "1.5 eV": 36, "2 eV": 12, "3 eV": 5.6, "5 eV": 1.0}, "plasmonic_quality_−ε1/ε2_at_633_nm": 2.3, "colour_CIELAB": {"L*": 93, "a*": 2, "b*": 1, "C*": 3}, "sunlight_absorbed_by_an_opaque_piece_percent": 15, "daylight_through_a_10_nm_film_percent": 22, "width_of_hyperbolic_range_eV": 0.0, "absorption_of_a_small_sphere_in_water_um2_per_um3": {"400 to 700 nm": 7.7, "700 to 1350 nm": 1.6}, "mean_interband_ε2_from_800_to_2500_nm": 57}, "structure": {"cell": {"a": 4.419, "c": 13.175}, "sites": [["Mg", "1a", 0, 0, 0], ["Mg", "2e", 0, 0.5, 0.5], ["Mg", "2g", 0, 0, 0.3285], ["Mg", "4i", 0, 0.5, 0.158], ["Ag", "1c", 0.5, 0.5, 0], ["In", "2h", 0.5, 0.5, 0.3291]], "relaxed_in": "r²SCAN", "starting_structure": "a calculated one from the Alexandria database"}, "ground_state": {"method": "r²SCAN", "program": "dft", "energy_above_hull_meV_per_atom": 24, "magnetic_order": "none"}, "notes_on_the_results": {"notes": ["The free electrons' plasma energy is 6.76 eV (7.0 across c and 6.3 along c). With the transitions between bands, the lowest plasmon lies at 11.02 eV, where the mean ε₁ rises through zero and ε₂, with the free electrons' part, is 0.23.", "The mean ε₂ of the transitions between bands is already over 1 at 0.3 eV, the lowest energy that is looked at, so no onset is given. A clear window, in which it stays under 1 just above the plasmon, is looked for only where the plasmon lies under 5 eV.", "The absorption of a small sphere of it in water has no strong, clear peak between 0.5 and 5 eV, but rises to 306 μm² per μm³ by 5 eV. The sphere's plasmon needs ε₁ near −3.5 and a small ε₂."]}, "run_times": {"this_property": ["r²SCAN single point with independent-particle optics (12 atoms, 256 k-points, 128-point k-mesh for the optics, 144 bands, k·p interpolation between the k-points): 2.0 min on 4 vCPUs (AMD EPYC)."]}}